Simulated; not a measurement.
{"formula": "NaSm3GeS7", "space_group": "P6_3", "property": "lattice thermal conductivity", "of": {"temperature_K": 600}, "method": {"name": "the phonons' Boltzmann equation with three-phonon, four-phonon and isotope scattering, and wave-like tunnelling between branches, on forces from r²SCAN", "program": "Our DFT code, phono3py 4.13 and FourPhonon 1.3, with our own scripts for the force constants", "known_error": "In our test of r²SCAN near 300 K on 7 crystals with such strongly damped phonons, it was typically a factor of 1.4 from the measured value, and mostly too low."}, "notes": ["The crystal is taken as perfectly ordered, and any mixing of its elements on one kind of site, as in a solid solution, would usually lower the conductivity, and greatly if their masses differ widely.", "The conductivity is a mean over directions, for the perfect lattice as it is at 0 K, whether or not that survives to this temperature.", "The force constants were fitted to the forces in 58 randomly displaced supercells, with Born charges found by perturbation theory in our DFT code with r²SCAN.", "The strongest bonds set the cubic forces' share, which says little of a loosely held atom.", "The carriers' medians are weighted by the heat that each mode carries, and that of the free path needn't be the product of the other two. These medians follow whichever modes still carry the heat, so more scattering can raise them.", "Branches are counted from the lowest at each wavevector.", "The phonons' mesh has 275 wavevectors, and a listed mode's share of the heat is that of all its equivalent wavevectors together. The modes nearest Γ also stand for the longer waves that the mesh misses, so their shares, and those of the lowest frequencies, depend on the mesh.", "Tunnelling between branches is in the conductivity, and is left out of the shares of the heat and of the medians.", "The 4f levels of Sm, which scatter phonons and hold heat in a real crystal, are left out.", "An element's sites are numbered in the order in which the structure lists them.", "Wavevectors q are in the reciprocal axes of the conventional cell.", "Our tests of these vibrations against measurement had no crystal with a partly filled 4f shell in the core.", "The remaining notes are on the crystal's structure and ground state.", "Sm is calculated as trivalent, with its 4f electrons held in the core, so their moment and levels are left out. Its PAW file is pslibrary's, regenerated with an added f projector that was set by agreement with VASP.", "Sm's empty 4f level may really lie below the conduction band, and narrow the gap.", "The gap in r²SCAN is usually too narrow, unless a real 4f level lies inside it."], "caution": "Some of these results are doubtful; see the notes after them.", "structure": {"cell": {"a": 10.135, "c": 5.831}, "sites": [["Na", "2a", 0, 0, 0], ["Sm", "6c", 0.1298, 0.361, 0.2769], ["Ge", "2b", "1/3", "2/3", 0.8605], ["S", "2b", "1/3", "2/3", 0.4856], ["S", "6c", 0.0951, 0.2595, 0.7474], ["S", "6c", 0.1046, 0.5849, 0.017]], "relaxed_in": "r²SCAN", "starting_structure": "a calculated one from the Materials Project"}, "values": {"conductivity_W_per_m_K": 1.2, "conductivity_by_axis_W_per_m_K": {"a": 1.1, "b": 1.1, "c": 1.4}, "isotopically_pure_conductivity_W_per_m_K": 1.2, "conductivity_in_100_nm_grains_W_per_m_K": 0.96, "conductivity_by_axis_within_one_100_nm_grain_W_per_m_K": {"a": 0.86, "b": 0.86, "c": 1.2}, "frequency_below_which_heat_is_carried_in_100_nm_grains_cm-1": {"50%": 44, "90%": 114}, "percent_of_heat_by_the_lowest_three_branches_in_100_nm_grains": 72, "lattice_thermal_diffusivity_mm2_per_s": 0.62, "isochoric_heat_capacity_MJ_per_m3_K": 1.87, "heat_carriers": {"median_free_path_nm": 22, "median_speed_km_per_s": 2.6, "median_lifetime_ps": 7.4, "percent_of_heat_capacity_that_carries_half_the_heat": 0.4}, "frequency_below_which_heat_is_carried_cm-1": {"50%": 38, "90%": 90}, "percent_of_heat_by_frequency_cm-1": {"0 to 40": 52, "40 to 60": 27, "60 to 80": 9, "80 to 100": 3, "100 to 120": 2, "120 to 140": 1, "140 to 160": 2, "over 160": 5}, "percent_of_heat_by_branch": {"1": 27, "2": 25, "3": 26, "4": 4, "5": 2, "6": 1, "7 to 72": 14}, "modes_that_carry_the_most_heat": [{"branch": 3, "at": "q = (1/5, 0, 1/11)", "equivalent_wavevectors": 12, "frequency_cm-1": 45, "speed_km_per_s": 4.5, "lifetime_ps": 7.5, "percent_of_heat": 9.6}, {"branch": 3, "at": "q = (1/5, 0, 0)", "equivalent_wavevectors": 6, "frequency_cm-1": 36, "speed_km_per_s": 4.4, "lifetime_ps": 12, "percent_of_heat": 9.2}, {"branch": 1, "at": "q = (1/5, 0, 1/11)", "equivalent_wavevectors": 12, "frequency_cm-1": 22, "speed_km_per_s": 2.4, "lifetime_ps": 15, "percent_of_heat": 5.6}, {"branch": 2, "at": "q = (1/5, 0, 1/11)", "equivalent_wavevectors": 12, "frequency_cm-1": 26, "speed_km_per_s": 2.6, "lifetime_ps": 12, "percent_of_heat": 5.3}, {"branch": 1, "at": "q = (1/5, 0, 0)", "equivalent_wavevectors": 6, "frequency_cm-1": 21, "speed_km_per_s": 2.6, "lifetime_ps": 18, "percent_of_heat": 4.9}, {"branch": 2, "at": "q = (1/5, 0, 0)", "equivalent_wavevectors": 6, "frequency_cm-1": 23, "speed_km_per_s": 2.9, "lifetime_ps": 15, "percent_of_heat": 4.9}, {"branch": 3, "at": "q = (0, 0, 1/11)", "equivalent_wavevectors": 2, "frequency_cm-1": 23, "speed_km_per_s": 4.4, "lifetime_ps": 26, "percent_of_heat": 4.4}, {"branch": 1, "at": "q = (1/5, 0, 2/11)", "equivalent_wavevectors": 12, "frequency_cm-1": 30, "speed_km_per_s": 2.4, "lifetime_ps": 9.2, "percent_of_heat": 2.5}], "heat_capacity_weighted_anharmonic_linewidth_percent_of_frequency": 4.0, "cubic_forces_at_classical_thermal_displacements_percent_of_harmonic": 24, "four_phonon_percent_of_heat_carrying_phonons_scattering": 9, "tunnelling_percent_of_conductivity": 23}, "ground_state": {"method": "r²SCAN", "program": "our DFT code", "energy_above_hull_meV_per_atom": 18, "magnetic_order_without_4f_moments": "none"}, "notes_on_the_results": {"notes": ["The conductivity would be 8% higher without four-phonon scattering, and unchanged in the relaxation-time approximation.", "Our own correction for the longest sound waves, which phono3py's mesh samples poorly, gives 14% of the conductivity.", "The grains' walls are taken to scatter every phonon. The conductivity in grains includes 0.27 W/(m K) of tunnelling, which was calculated again with the walls' scattering added to the modes' widths. The values by axis within one grain include tunnelling.", "Tunnelling isn't calculated again for the mean values without four-phonon scattering and with one isotope of each element, but is held at 0.27 W/(m K).", "By the fitted force constants, the lowest optical mode at Γ is 51 cm⁻¹, moving the atoms mostly perpendicular to c, with 84% of its kinetic energy on Sm and 15% on S (11% on S2); and the lowest mode of the waves that double the cell, at M, is 44 cm⁻¹, moving the atoms mostly perpendicular to c, with 71% of its kinetic energy on Sm and 21% on S (12% on S2). A mode can be low because its atoms are heavy, so these shares needn't show which atom is held most loosely.", "At 600 K its phonons are strongly damped. Heat then also shifts their frequencies, which is left out, and can change the value by a third or more.", "A separate calculation of its harmonic spectrum, by frozen waves, found no imaginary mode at its own wavevectors."]}, "run_times": {"this_property": ["Drawing of randomly displaced supercells: 2 s on 4 vCPUs (Intel Xeon).", "Our DFT code, r²SCAN single point, 62 runs: from 12 s (72 atoms, 3 k-points) to 75 s (120 atoms, 2×2×2 k-mesh) on 16 vCPUs (AMD EPYC), summing to 27 min.", "Our DFT code, r²SCAN DFPT permittivity and Born charges with their ground state (24 atoms, 45 k-points, 288-point k-mesh for the field's response in a reduced basis): 7.1 min on 16 vCPUs (AMD EPYC).", "phono3py and FourPhonon, phonon Boltzmann transport with three-phonon scattering and randomly sampled four-phonon processes, after a fit of force constants to given forces (24 atoms, 275 three-phonon q-points): 4.5 min on 16 vCPUs (AMD EPYC).", "Together these used 10 vCPU-hours."]}}